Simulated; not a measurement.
{"formula": "C20H14OS", "space_group": "P2_1/m", "property": "relaxed structure and formation energy", "method": {"name": "r²SCAN+rVV10", "program": "dft", "known_error": "On molecular and organic crystals with hydrogen in our tests, none with a Hubbard U, it put 14 formation energies 0.1 eV per atom below their measured enthalpies, and made volumes 5% too small, on average. Its competing phases and elements may have used any of our builds. Put on one zero, their energies agreed within 0.13 meV per atom in nine of ten, but about one magnetic run in fifty ended in another state."}, "notes": ["The hull is built from a list of measured and predicted phases of these elements, in the same method. Most of those were relaxed by a learned potential and then loosely by DFT, which in a few left the potential's cell as it was.", "The formation energy leaves out zero-point energy, which matters with so much hydrogen.", "The cohesive energy is relative to free atoms, and not to free molecules.", "An organic compound can lie far above the hull and still keep, since its bonds change only over high barriers.", "The groups are judged by their atoms' distances, and leave out bonds to metals.", "A label such as C1 counts that element's sites, in the structure's order.", "The formation energy is relative to graphite, H₂ molecules, O₂ molecules and orthorhombic S₈.", "Our list of phases has no other structure of this formula, so none was compared."], "caution": "Some of these results are doubtful; see the notes after them.", "values": {"formation_energy_eV_per_atom": 0.002, "energy_above_hull_meV_per_atom": 198, "cohesive_energy_eV_per_atom": 5.35, "band_gap_eV": 1.43, "gap_is_direct": false, "least_direct_gap_eV": 1.45, "density_g_per_cm3": 1.43, "volume_Å3_per_atom": 9.72, "magnetic_order": "none", "covalent_groups_of_non_metals_per_formula_unit": {"C20H14OS": 1}, "dimensions_of_bonding": 0, "is_polar": false, "nearest_neighbours_Å": {"C–H": 1.08, "C–O": 1.24, "C–C": 1.36, "C–S": 1.71}, "neighbours": {"C1, C5, C6, C7, C10, C11, C12, C13, C15, C16 and C17": "1 H at 1.08 to 1.09 Å and 2 C at 1.36 to 1.45 Å (C–C–C 118 to 130°)", "C2, C14, C18, C19 and C20": "3 C at 1.39 to 1.48 Å", "C3 and C4": "2 C at 1.39 to 1.42 Å (111 to 122° apart) and 1 S at 1.71 to 1.75 Å", "C8": "3 H at 1.09 Å and 1 C at 1.51 Å", "C9": "1 O at 1.24 Å and 2 C at 1.45 and 1.51 Å", "H1, H2, H3, H4, H5, H6, H7, H8, H9, H10, H11, H12 and H13": "1 C at 1.08 to 1.09 Å", "O": "1 C at 1.24 Å", "S": "2 C at 1.71 and 1.75 Å (91° apart)"}, "lowest_mixture_of_other_formulas": [{"formula": "C", "share_of_atoms": 0.472}, {"formula": "CH4", "space_group": "I-43m", "share_of_atoms": 0.417, "formation_energy_eV_per_atom": -0.258, "structure_is_from": "the Materials Project"}, {"formula": "H2O", "space_group": "R-3", "share_of_atoms": 0.083, "formation_energy_eV_per_atom": -1.067, "structure_is_from": "the Materials Project"}, {"formula": "S", "share_of_atoms": 0.028}], "energy_above_that_mixture_meV_per_atom": 198}, "structure": {"cell": {"a": 10.123, "b": 6.51, "c": 11.351, "beta": 110.67}, "sites": [["C", "2e", 0.0404, 0.25, 0.0626], ["C", "2e", 0.0694, 0.25, 0.6159], ["C", "2e", 0.0834, 0.25, 0.496], ["C", "2e", 0.1048, 0.25, 0.2856], ["C", "2e", 0.1452, 0.25, 0.1807], ["C", "2e", 0.178, 0.25, 0.7358], ["C", "2e", 0.3196, 0.25, 0.759], ["C", "2e", 0.3849, 0.25, 0.998], ["C", "2e", 0.4278, 0.25, 0.8833], ["C", "2e", 0.592, 0.25, 0.4367], ["C", "2e", 0.6008, 0.25, 0.5618], ["C", "2e", 0.7011, 0.25, 0.3891], ["C", "2e", 0.719, 0.25, 0.6716], ["C", "2e", 0.8457, 0.25, 0.4541], ["C", "2e", 0.8579, 0.25, 0.1547], ["C", "2e", 0.8609, 0.25, 0.6845], ["C", "2e", 0.8979, 0.25, 0.0498], ["C", "2e", 0.9209, 0.25, 0.5919], ["C", "2e", 0.9509, 0.25, 0.3985], ["C", "2e", 0.9612, 0.25, 0.2757], ["H", "2e", 0.0702, 0.25, 0.9799], ["H", "2e", 0.1444, 0.25, 0.8166], ["H", "2e", 0.2558, 0.25, 0.1908], ["H", "2e", 0.36, 0.25, 0.6823], ["H", "2e", 0.4796, 0.25, 0.0822], ["H", "2e", 0.4858, 0.25, 0.367], ["H", "2e", 0.5004, 0.25, 0.5761], ["H", "2e", 0.6688, 0.25, 0.2872], ["H", "2e", 0.6959, 0.25, 0.7581], ["H", "2e", 0.7464, 0.25, 0.1406], ["H", "2e", 0.8161, 0.25, 0.9574], ["H", "2e", 0.9344, 0.25, 0.781], ["H", "4f", 0.3225, 0.1134, -0.0006], ["O", "2e", 0.554, 0.25, 0.8956], ["S", "2e", 0.2213, 0.25, 0.4416]], "relaxed_in": "r²SCAN+rVV10", "before_relaxation": {"source": "a measured one from the Crystallography Open Database", "space_group": "P2_1/m", "cell": {"a": 10.287, "b": 6.763, "c": 11.472, "beta": 111.16}, "sites": [["C", "2e", 0.0281, 0.25, 0.0659], ["C", "2e", 0.0599, 0.25, 0.6137], ["C", "2e", 0.0732, 0.25, 0.4951], ["C", "2e", 0.0934, 0.25, 0.2865], ["C", "2e", 0.1322, 0.25, 0.1826], ["C", "2e", 0.1698, 0.25, 0.7339], ["C", "2e", 0.3071, 0.25, 0.7564], ["C", "2e", 0.38, 0.25, 0.9946], ["C", "2e", 0.4173, 0.25, 0.88], ["C", "2e", 0.5898, 0.25, 0.4365], ["C", "2e", 0.5995, 0.25, 0.5599], ["C", "2e", 0.6963, 0.25, 0.389], ["C", "2e", 0.716, 0.25, 0.6675], ["C", "2e", 0.8395, 0.25, 0.4524], ["C", "2e", 0.8499, 0.25, 0.1559], ["C", "2e", 0.8555, 0.25, 0.6814], ["C", "2e", 0.8891, 0.25, 0.0527], ["C", "2e", 0.9151, 0.25, 0.5905], ["C", "2e", 0.9429, 0.25, 0.3984], ["C", "2e", 0.9531, 0.25, 0.2764], ["H", "2e", 0.048, 0.25, 0.993], ["H", "2e", 0.143, 0.25, 0.801], ["H", "2e", 0.231, 0.25, 0.188], ["H", "2e", 0.347, 0.25, 0.685], ["H", "2e", 0.464, 0.25, 0.068], ["H", "2e", 0.491, 0.25, 0.378], ["H", "2e", 0.518, 0.25, 0.574], ["H", "2e", 0.664, 0.25, 0.298], ["H", "2e", 0.701, 0.25, 0.745], ["H", "2e", 0.752, 0.25, 0.146], ["H", "2e", 0.82, 0.25, 0.977], ["H", "2e", 0.919, 0.25, 0.762], ["H", "4f", 0.331, 0.137, 0], ["O", "2e", 0.539, 0.25, 0.8895], ["S", "2e", 0.21, 0.25, 0.4418]]}}, "measured": ["Measured at 289 K: a = 10.287 Å, b = 6.763 Å, c = 11.472 Å and β = 111.16° (Yamamura et al., Organic & biomolecular chemistry, 2004; COD 7151611). The relaxed volume is 6.0% smaller. In the measured cell, the relaxed fractional coordinates put every atom but H within 0.15 Å of its measured place, and every H within 0.32 Å. A measured place of H is often rough, above all where it was found with X-rays, which hardly see H and put it too near the atom that it is bonded to."], "notes_on_the_results": {"notes": ["DFT reaches this structure both by itself and after a learned potential has taken the relaxation's first steps. No distortion of lower symmetry was looked for, except any that an order of spins or orbitals brings, so the crystal may be unstable against one.", "Its volume ends 6% smaller than in the measured structure from which it began. The calculation leaves out thermal and zero-point expansion.", "The strongest bonds, judged by their lengths, form separate C₂₀H₁₄OS groups, and the shortest contact between those is H–H at 2.16 Å. Between atoms other than H it is C–C at 3.26 Å.", "No moments survive from a start with parallel spins.", "The band gap is indirect, from the zone-boundary point k = (0, 0, 0.5) to Γ. At their nearest, the two edges' k-points lie 0.30 Å⁻¹ apart. The least direct gap lies at the zone-boundary point k = (0, 0, 0.5). Here k is in the reciprocal axes of the conventional cell.", "In our tests on crystals of molecules, so narrow a gap in r²SCAN+rVV10 was typically 25 to 40% narrower than HSE06's, which may itself be too narrow."]}, "run_times": {"relaxation_and_ground_state": ["The learned potential PET-MAD, first guess at the structure, which DFT may not use (72 atoms): 42 s on 4 vCPUs (Intel Xeon).", "r²SCAN+rVV10 single point, 2 runs (72 atoms, 18 k-points, spin-polarised): 15 to 16 s each on 16 vCPUs (AMD EPYC).", "r²SCAN+rVV10 relaxation, 5 runs (72 atoms): from 12 s (18 k-points, 2 steps) to 30 s (18 k-points, 11 steps) on 16 vCPUs (AMD EPYC), summing to 92 s.", "r²SCAN+rVV10 single point with band energies, 2 runs (72 atoms, 18 k-points): 10 s (bands at 11 k-points) and 15 s (bands at 45 k-points) on 16 vCPUs (AMD EPYC).", "Together these used 42 vCPU-minutes."]}}